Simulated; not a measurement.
{"formula": "KIrTeO6", "space_group": "Imma", "property": "a calculation that gave no result", "of": {"calculation": "magnetocrystalline anisotropy", "settings": {"functional": "r2SCAN", "self-consistent": false}}, "method": {"name": "magnetocrystalline anisotropy, for the crystal as relaxed in r²SCAN", "program": "dft"}, "notes": ["The remaining notes are on the crystal's structure and ground state.", "The magnetic orders were compared without spin–orbit coupling, which is strong on Ir, and can change which is lowest.", "r²SCAN can choose the wrong magnetic order, or give one to a crystal that really has none."], "caution": "The crystal's structure or ground state is in some doubt; see the notes after the results.", "structure": {"cell": {"a": 7.024, "b": 7.219, "c": 10.05}, "sites": [["K", "4e", 0, 0.25, 0.6255], ["Ir", "4c", 0.25, 0.25, 0.25], ["Te", "4a", 0, 0, 0], ["O", "4e", 0, 0.25, 0.3217], ["O", "4e", 0, 0.25, 0.9291], ["O", "16j", 0.2009, 0.0462, 0.1249]], "relaxed_in": "r²SCAN", "starting_structure": "a calculated one from the Alexandria database"}, "ground_state": {"method": "r²SCAN", "program": "dft", "energy_above_hull_meV_per_atom": 6, "magnetic_order": "antiferromagnetic"}, "notes_on_the_results": {"notes": ["The anisotropy is not settled, since the spins' response to spin–orbit coupling could not be solved in second variation. Self-consistent runs, which don't need that response, weren't made.", "The remaining notes are on the crystal's structure and ground state.", "The ground state's band edges weren't searched for again with spin–orbit coupling, so its gap with that may be too wide.", "Without a U, the gap in r²SCAN of a compound with moments on an open d shell can be several times too narrow.", "By the formula's charges, its Ir has four 5d electrons, and in an octahedron spin–orbit coupling usually leaves such an ion with no moment (J = 0). So the real crystal may well have no moments on Ir, and no order of them. In our tests K₂OsBr₆ and Ba₂YIrO₆ kept their moments even with the coupling, though both are really non-magnetic (Warzanowski et al., doi:10.1103/PhysRevB.108.125120, 2023; and Hammerath et al., arXiv:1707.06027, 2017)."]}, "run_times": {"this_calculation": ["r²SCAN single point with force-theorem magnetic anisotropy, stopped by an error (36 atoms, 32 k-points, spin-polarised): 2.0 min on 16 vCPUs (Intel Xeon).", "r²SCAN single point (36 atoms, 32 k-points, spin-polarised): 59 s on 16 vCPUs (Intel Xeon).", "pymatgen, Ewald sums of magnetic dipoles: 1 s on 4 vCPUs (AMD EPYC).", "Together these used 48 vCPU-minutes."]}}